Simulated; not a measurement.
{"formula": "LiVO2F2", "space_group": "P2_1/c", "property": "spin–orbit splittings at the band edges", "method": {"name": "r²SCAN with spin–orbit coupling", "program": "dft", "known_error": "In our tests on 11 semiconductors with no atom heavier than tellurium, r²SCAN's split-off energies were typically 5% under the measured ones (in Carrier and Wei, arXiv:cond-mat/0403409), while its gaps are usually too narrow, and its spin splittings have had only one test against measurement (Sakano et al., arXiv:1205.3005)."}, "notes": ["The bands, and so the gap, were made self-consistent with spin–orbit coupling, with no atom moved.", "The crystal has an inversion, which with time reversal keeps every level twofold, so no band's spins are split.", "Coordinates of k are in the reciprocal axes of the conventional cell.", "The remaining notes are on the crystal's structure and ground state.", "In a chromate or an alkali metal's vanadate, the gap in r²SCAN can be too wide, as four were by 15 to 23% in our tests."], "caution": "The crystal's structure or ground state is in some doubt; see the notes after the results.", "structure": {"cell": {"a": 7.137, "b": 4.797, "c": 7.446, "beta": 103.97}, "sites": [["Li", "4e", 0.1476, 0.2541, 0.3416], ["V", "4e", 0.338, 0.7311, 0.1556], ["O", "4e", 0.3166, 0.606, 0.951], ["O", "4e", 0.4512, 0.0728, 0.8009], ["F", "4e", 0.1011, 0.5871, 0.1969], ["F", "4e", 0.1906, 0.0538, 0.0965]], "relaxed_in": "r²SCAN", "starting_structure": "a calculated one from the Materials Project"}, "values": {"r²SCAN_gap_without_the_coupling_eV": 2.57, "r²SCAN_gap_with_the_coupling_eV": 2.57, "valence_top_at": "near k = (0.5, 0.48, 0)", "conduction_bottom_at": "zone-boundary point k = (0.5, 0, 0)", "valence_spin_splitting_meV": 0, "valence_spin_splitting_coefficient_α_eV_Å": 0, "conduction_spin_splitting_meV": 0, "conduction_spin_splitting_coefficient_α_eV_Å": 0}, "ground_state": {"method": "r²SCAN", "program": "dft", "energy_above_hull_meV_per_atom": 12, "magnetic_order": "none"}, "notes_on_the_results": {"notes": ["Without the coupling, neither edge is a threefold level that lies clear of the other bands, so no split-off energy is given.", "The remaining notes are on the crystal's structure and ground state.", "The crystal lies 12 meV per atom above another structure of this formula, one from our own calculations in space group Pc."]}, "run_times": {"this_property": ["r²SCAN+SOC single point with band energies (24 atoms, 36 k-points, with a search for the band edges over many further k-points): 17 s on 16 vCPUs (Intel Xeon)."]}}